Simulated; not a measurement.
{"formula": "Mo3Al8", "space_group": "C2/m", "property": "dilute substitutional solute", "of": {"solute": "Mn"}, "method": {"name": "r²SCAN supercell, relaxed in a fixed cell and corrected for its strain", "program": "dft", "known_error": "In pure non-magnetic metals, plain r²SCAN missed 22 measured heats of solution by 0.13 eV on average and up to 0.5, 32 changes of volume by 0.6 Å³ and up to 3.8, with transition metals' the worst, and 18 bindings with a vacancy by 0.07 eV and up to 0.2, and all three heats at saturation were 0.3 to 0.7 eV too high; no compound was checked."}, "notes": ["One atom of Mn took the place of one of Mo or Al in a supercell of 66 atoms that repeats every 9.9 Å, and the atoms were relaxed in the fixed cell. Each of six unlike sites was calculated.", "An element's sites are numbered in the order in which the structure lists them."], "caution": "Some of these results are doubtful; see the notes after them.", "values": {"replaces": "Mo", "site": ["Mo", "4i", 0.0947, 0, 0.6595], "heat_of_solution_from_its_element_eV": -0.11, "chemical_potential_of_the_replaced_atom_for_that_heat_from_its_element_eV": -0.94, "heat_of_solution_at_saturation_eV": 0.38, "change_of_volume_Å3_per_solute_atom": -2.4, "solute_moment_μB": 2.5}, "structure": {"cell": {"a": 9.174, "b": 3.632, "c": 10.027, "beta": 100.9}, "sites": [["Mo", "2a", 0, 0, 0], ["Mo", "4i", 0.0947, 0, 0.6595], ["Al", "4i", 0.1865, 0, 0.2777], ["Al", "4i", 0.2723, 0, 0.9098], ["Al", "4i", 0.3681, 0, 0.5418], ["Al", "4i", 0.4604, 0, 0.1795]], "relaxed_in": "r²SCAN", "starting_structure": "a calculated one from the Materials Project"}, "ground_state": {"method": "r²SCAN", "program": "dft", "energy_above_hull_meV_per_atom": 0, "magnetic_order": "none"}, "notes_on_the_results": {"notes": ["Its heat of solution on Mo2 is −0.11 eV, counted from antiferromagnetic δ-Mn (space group Im-3m, lower in r²SCAN than its usual form), so dissolving it gives off heat. That is for the growth of the host that favours the solute most, with a chemical potential, counted from the element at 0 K, of −0.94 eV for Mo, in equilibrium with solid MoAl₃ from the Materials Project. The heat would be 0.06 eV on Mo1, 0.41 eV on Al1, 0.42 eV on Al3, 0.52 eV on Al2 and 0.60 eV on Al4, in the growth that favours each. So those differences needn't be site preferences. The Mn prefers the site of Mo2 to that of Al1 by 0.81 eV where the host is grown poorest in Mo, and the site of Al1 to that of Mo2 by 0.22 eV where it is poorest in Al. At saturation the heat on Mo2 is 0.38 eV, with chemical potentials, counted from the elements at 0 K, of −0.49 eV for Mn and −0.94 eV for Mo, in equilibrium with solid MoAl₃ from the Materials Project and solid Mn₃Al₅ from Alexandria. That heat depends on how stable solid Mn₃Al₅ really is, for which only a predicted structure was used. The higher the heat at saturation, the less dissolves.", "With the Mn on Mo2, relaxing moves the nearest atoms: 11 Al by between 0.09 Å inwards and 0.03 Å outwards. The Mn ends 0.11 Å off the site, and as nearest neighbours has 11 Al at 2.53 to 2.91 Å. By the cell's stress and the host's bulk modulus, each atom of Mn would shrink the crystal by 2.4 Å³, or 16% of a mean atom's volume. The Mn has a moment of 2.50 μB. A real solute's may fluctuate or be screened, which this calculation can't show, and its size and heat depend on it. The cell has a net moment of 1.23 μB, along the solute's.", "On Mo1 the Mn would change the volume by −2.0 Å³, has a moment of 2.57 μB, and has 12 Al at 2.58 to 3.00 Å. On Al1 it would change the volume by +0.2 Å³, has a moment of 3.66 μB, and has 8 Al at 2.65 to 2.85 Å and 4 Mo at 2.73 to 3.07 Å. On Al3 it would change the volume by +0.0 Å³, has a moment of 3.69 μB, and has 7 Al at 2.64 to 2.93 Å and 5 Mo at 2.79 to 2.96 Å. On Al2 it would change the volume by +0.2 Å³, has a moment of 3.73 μB, and has 8 Al at 2.62 to 2.85 Å and 4 Mo at 2.80 to 2.85 Å.", "No site between the atoms was calculated. Each cell was relaxed again after the Mn had been pushed 0.3 Å off its place, so that no symmetry could hold it. That gained no more than 0.02 eV. A lower form may still have been missed. Zero-point motion and the entropy of vibrations are left out.", "Only the neutral solute was calculated. The host's bands only touch or overlap slightly, so the real crystal may have a gap, and a charged solute may then cost less.", "The remaining notes are on the crystal's structure and ground state.", "The ground state's bands, in r²SCAN, touch or overlap only slightly, and that functional can close a real gap."]}, "run_times": {"this_property": ["Choice of a supercell: 2 s on 16 vCPUs (AMD EPYC).", "r²SCAN single point, 15 runs: from 21 s (11 atoms, 960 k-points) to 5.8 min (66 atoms, 160 k-points, spin-polarised) on 16 vCPUs (AMD EPYC), summing to 37 min.", "r²SCAN relaxation in a fixed cell, 24 runs (66 atoms, 18 k-points): from 19 s (4 steps) to 2.1 min (spin-polarised, 5 steps) on 16 vCPUs (AMD EPYC), summing to 25 min.", "Together these used 16 vCPU-hours.", "Its runs, timed or not, include those on the perfect crystal, but not any shared ones behind its elements' energies and its competing phases."]}}